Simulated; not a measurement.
{"formula": "C8H9BF5NS", "space_group": "P-1", "property": "spin–orbit splittings at the band edges", "method": {"name": "r²SCAN with spin–orbit coupling", "program": "dft", "known_error": "In our tests on 11 semiconductors with no atom heavier than tellurium, r²SCAN's split-off energies were typically 5% under the measured ones (in Carrier and Wei, arXiv:cond-mat/0403409), while its gaps are usually too narrow, and its spin splittings have had only one test against measurement (Sakano et al., arXiv:1205.3005)."}, "notes": ["The bands, and so the gap, were made self-consistent with spin–orbit coupling, with no atom moved.", "The crystal has an inversion, which with time reversal keeps every level twofold, so no band's spins are split.", "Coordinates of k are in the reciprocal axes of the conventional cell.", "The remaining notes are on the crystal's structure and ground state.", "In a crystal of molecules, the gap in r²SCAN+rVV10 was typically 35 to 45% narrower than by G₀W₀ in our tests."], "structure": {"cell": {"a": 5.547, "b": 9.855, "c": 9.89, "alpha": 110.79, "beta": 100.8, "gamma": 94.05}, "sites": [["C", "2i", 0.0001, 0.1779, 0.255], ["C", "2i", 0.0187, 0.2748, 0.021], ["C", "2i", 0.1544, 0.6821, 0.8935], ["C", "2i", 0.1616, 0.7306, 0.7787], ["C", "2i", 0.1672, 0.1339, 0.1645], ["C", "2i", 0.178, 0.1808, 0.0488], ["C", "2i", 0.346, 0.5841, 0.332], ["C", "2i", 0.4495, 0.8321, 0.342], ["H", "2i", 0.1556, 0.2999, 0.6778], ["H", "2i", 0.1528, 0.6004, 0.3113], ["H", "2i", 0.1807, 0.4, 0.5329], ["H", "2i", 0.2609, 0.856, 0.3425], ["H", "2i", 0.3724, 0.5136, 0.3952], ["H", "2i", 0.4028, 0.5349, 0.2277], ["H", "2i", 0.4176, 0.0677, 0.6014], ["H", "2i", 0.4591, 0.7698, 0.5181], ["H", "2i", 0.5282, 0.2186, 0.7714], ["B", "2i", 0.2076, 0.293, 0.563], ["N", "2i", 0.494, 0.2718, 0.5825], ["S", "2i", -0.0034, 0.1251, 0.4072], ["F", "2i", 0.0317, 0.3238, 0.9132], ["F", "2i", 0.3125, 0.5952, 0.9237], ["F", "2i", 0.3309, 0.6859, 0.6988], ["F", "2i", 0.328, 0.0457, 0.1889], ["F", "2i", 0.3413, 0.1366, 0.9649]], "relaxed_in": "r²SCAN+rVV10", "starting_structure": "a measured one from the Crystallography Open Database"}, "values": {"r²SCAN_gap_without_the_coupling_eV": 3.81, "r²SCAN_gap_with_the_coupling_eV": 3.81, "valence_top_at": "zone-boundary point k = (0, 0, 0.5)", "conduction_bottom_at": "zone-boundary point k = (0, 0, 0.5)", "valence_spin_splitting_meV": 0, "valence_spin_splitting_coefficient_α_eV_Å": 0, "conduction_spin_splitting_meV": 0, "conduction_spin_splitting_coefficient_α_eV_Å": 0}, "ground_state": {"method": "r²SCAN+rVV10", "program": "dft", "energy_above_hull_meV_per_atom": 458, "magnetic_order": "none"}, "notes_on_the_results": {"notes": ["Without the coupling, neither edge is a threefold level that lies clear of the other bands, so no split-off energy is given.", "The remaining notes are on the crystal's structure and ground state.", "Its volume ends 7% smaller than in the measured structure from which it began. The calculation leaves out thermal and zero-point expansion."]}, "run_times": {"this_property": ["r²SCAN single point, 2 runs (50 atoms): 9 s (24 k-points) and 26 s (96 k-points) on 16 vCPUs (Intel Xeon).", "r²SCAN single point with band energies, 2 runs (50 atoms, 24 k-points): 13 s (bands at 7 k-points) and 21 s (bands at 68 k-points) on 16 vCPUs (Intel Xeon).", "r²SCAN+SOC single point with band energies (50 atoms, 24 k-points, with a search for the band edges over many further k-points): 23 s on 16 vCPUs (Intel Xeon).", "Together these used 25 vCPU-minutes."]}}